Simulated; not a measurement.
{"formula": "Ba10Bi3Sb3", "space_group": "P-62m", "property": "magnetic ground state among collinear orders", "method": {"name": "r²SCAN+rVV10", "program": "dft", "known_error": "On insulators without a U in our tests, it told rightly whether a magnet has a net moment or is an antiferromagnet in 124 of 135, missed measured ordered moments by 0.4 μB on average, and gave an order to 9 of 22 that really have none. Its competing phases and elements may have used any of our builds. Put on one zero, their energies agreed within 0.13 meV per atom in nine of ten, but about one magnetic run in fifty ended in another state."}, "notes": ["The moments are spins alone, and a site's is that within a sphere whose radius is about 0.4 of its atom's shortest bond.", "A label such as Ba2 counts that element's sites, in the structure's order.", "The values leave out spin–orbit coupling.", "Without spin–orbit coupling, the gap in r²SCAN+rVV10 of a compound of Pb, Bi or Po can be far wider than the real one, as it is in PbTe and Bi₂Te₃."], "caution": "Some of these results are doubtful; see the notes after them.", "structure": {"cell": {"a": 10.123, "c": 7.8}, "sites": [["Ba", "3f", 0.2557, 0, 0], ["Ba", "3g", 0.7446, 0, 0.5], ["Ba", "4h", "1/3", "2/3", 0.2532], ["Bi", "3f", 0.6092, 0, 0], ["Sb", "3g", 0.3906, 0, 0.5]], "relaxed_in": "r²SCAN+rVV10", "starting_structure": "a calculated one from the Alexandria database"}, "values": {"magnetic_order": "antiferromagnetic", "kind_of_order_is_decided_in_this_method": true, "net_moment_μB_per_formula_unit": 0.0, "site_moments_μB": {"Ba2": [0.06, -0.06], "Sb": [0.01, -0.01]}, "list_of_orders": [{"order": "the ground state's order (spins opposed in 2/3 of the Ba2–Ba2 pairs at 6.63 Å)", "energy_meV_per_magnetic_atom": -11.1}, {"order": "spins opposed in 2/3 of the Ba1–Ba1 pairs at 6.64 Å", "energy_meV_per_magnetic_atom": -11.1}, {"order": "spins opposed in 2/3 of the Ba1–Ba2 pairs at 6.31 Å, 2/3 of the Ba2–Ba2 pairs at 6.63 Å and 2/3 of the Ba1–Ba1 pairs at 6.64 Å", "energy_meV_per_magnetic_atom": -8.8}, {"order": "parallel spins", "energy_meV_per_magnetic_atom": 0}]}, "ground_state": {"method": "r²SCAN+rVV10", "program": "dft", "energy_above_hull_meV_per_atom": 0}, "notes_on_the_results": {"notes": ["By their coarse meshes of k-points, the list's energies can be several meV off.", "Spins are parallel out to 4.48 Å, and opposed in 2/3 of the Ba2–Ba2 pairs at 6.63 Å and in all at 7.80 Å. Each spin is spread over several atoms or lies between them. The spin density's absolute value adds up to 1.76 μB per formula unit, and the moments within atomic spheres, without their signs, to 0.19. The state that counts as parallel spins has a net moment of 2.00 μB per formula unit.", "This is the lowest state found from 18 collinear starts. The list's distances and energies, per magnetic atom, are from rougher runs with fewer k-points, on the structure relaxed from parallel spins. With the two compared states relaxed and with the full k-points, this state lies 6.6 meV per magnetic atom below parallel spins. Most of the moment lies outside the spheres of the atoms that count as magnetic, so these energies aren't couplings between those atoms' spins. The list leaves out the starts that lost their opposed spins, or that were compared only on other k-points, and some higher states. On the structure relaxed from parallel spins, this order lies 6.5 meV per magnetic atom below them with the full k-points, and 6.4 below them with a finer mesh. The atoms that count as magnetic here are 3/10 of the Ba.", "The ground state's band edges weren't searched for again with spin–orbit coupling, so its gap with that may be too wide."]}}